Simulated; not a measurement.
{"series": "S in place of Sb at the dislocations of GaSb", "what_changes": "the dislocation", "about": "These values are gathered from the members' own records, and the series may have further members that aren't given here. A pair of members is compared in the methods that have both. The methods disagree on it if two put it in opposite orders, each by more than any stated margin, and it's otherwise too close to tell if one is within that margin. Signs are counted likewise. A percentage is null where the mean size is within the margin. Agreement between methods doesn't show that they're right.", "quantities": [{"quantity": "the binding energy at the best place found, with the Fermi level at mid-gap unless a note says otherwise, in eV (positive for attraction)", "methods_and_checks": ["Plane-wave PAW DFT, on periodic arrays of dislocations 1 to 4 nm apart. r²SCAN relaxed the structures, and the other methods are single points. This kind of calculation missed its small check against measurements. In Si, r²SCAN binds neutral O 44% and neutral B 90% more strongly than measured, and neutral Au 53% more weakly, though measurements average over sites. A weaker check of sites, mostly against images of nitride alloys, passed with 9 of 10: in eight cases in GaN, AlN and diamond (four from one experiment) r²SCAN puts the solute on the observed side of the core, as its size alone would, and in GaN it picks the dislocation that gathers more Al, but not the one that gathers more Mg. Binding energies in other hosts, and the charge levels, are unchecked."], "members": [{"member": "90° Shockley partial (Ga core; double period)", "note": "Its charge is +1 at the core and +1 in the perfect crystal. Its record lists doubts.", "r²SCAN": 0.66, "HSE06": 0.69, "dielectric-dependent r²SCAN hybrid": 0.68}, {"member": "90° Shockley partial (Sb core; double period)", "note": "Its charge is −1 at the core and +1 in the perfect crystal. In r²SCAN the clean cell would itself take up charge at that Fermi level, so the neutral line isn't the true reference there. Its record lists other doubts.", "r²SCAN": 1.08, "HSE06": 1.01, "dielectric-dependent r²SCAN hybrid": 1.11}, {"member": "30° Shockley partial (Ga core)", "note": "Its charge is +1 at the core and +1 in the perfect crystal. Its record lists doubts.", "r²SCAN": 0.47, "HSE06": 0.5, "dielectric-dependent r²SCAN hybrid": 0.49}, {"member": "30° Shockley partial (Sb core)", "note": "Its charge is −1 at the core and +1 in the perfect crystal. Its record lists doubts.", "r²SCAN": 0.95, "HSE06": 0.92, "dielectric-dependent r²SCAN hybrid": 1.0}], "agreement": {"margin": 0.03, "all methods": {"on_each_member's_sign": {"agree": 4, "disagree": 0}, "on_each_pair's_order": {"agree": 6, "disagree": 0}}, "HSE06 against r²SCAN": {"on_each_member's_sign": {"agree": 4, "disagree": 0}, "on_each_pair's_order": {"agree": 6, "disagree": 0}, "mean_difference": -0.01, "mean_absolute_difference_as_percent_of_the_mean_size": 5.1, "mean_absolute_difference_in_changes_between_members_as_percent_of_their_mean_size": 17.0}, "dielectric-dependent r²SCAN hybrid against r²SCAN": {"on_each_member's_sign": {"agree": 4, "disagree": 0}, "on_each_pair's_order": {"agree": 6, "disagree": 0}, "mean_difference": 0.03, "mean_absolute_difference_as_percent_of_the_mean_size": 3.8, "mean_absolute_difference_in_changes_between_members_as_percent_of_their_mean_size": 4.7}}}]}